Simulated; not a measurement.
{"formula": "C9H3BrOS2", "space_group": "P-1", "property": "band gap", "method": {"name": "HSE06, without phonons or spin–orbit coupling, but for the values that name the coupling", "program": "dft", "known_error": ""}, "notes": ["HSE06's band edges were sought on its k-mesh, at points where the ground state's bands lie at or near their edges, and where its own levels pointed to a narrower gap. So a place that symmetry doesn't fix is usually taken from those bands, and is only rough.", "Coordinates of k are in the reciprocal axes of the conventional cell."], "structure": {"cell": {"a": 7.662, "b": 7.722, "c": 15.397, "alpha": 82.72, "beta": 80.64, "gamma": 73.62}, "sites": [["C", "2i", 0.0497, 0.5338, 0.2217], ["C", "2i", 0.1156, 0.6185, 0.1454], ["C", "2i", 0.1484, 0.7995, 0.1155], ["C", "2i", 0.1452, 0.3141, 0.4535], ["C", "2i", 0.1511, 0.335, 0.0968], ["C", "2i", 0.1703, 0.2056, 0.5386], ["C", "2i", 0.1736, 0.5042, 0.074], ["C", "2i", 0.2046, 0.0495, 0.6858], ["C", "2i", 0.2268, 0.781, 0.0219], ["C", "2i", 0.2455, 0.6083, 0.9982], ["C", "2i", 0.3277, 0.3499, 0.4242], ["C", "2i", 0.3444, 0.1832, 0.5607], ["C", "2i", 0.3362, 0.5844, 0.912], ["C", "2i", 0.3618, 0.0944, 0.6456], ["C", "2i", 0.3855, 0.7362, 0.8717], ["C", "2i", 0.3801, 0.7086, 0.5352], ["C", "2i", 0.4085, 0.4359, 0.3527], ["C", "2i", 0.4487, 0.268, 0.4884], ["H", "2i", -0.0029, 0.5826, 0.286], ["H", "2i", 0.1783, -0.0174, 0.7505], ["H", "2i", 0.1825, 0.2202, 0.0583], ["H", "2i", 0.2604, 0.7527, 0.5014], ["H", "2i", 0.3503, 0.5104, 0.2952], ["H", "2i", 0.4583, 0.7535, 0.8063], ["O", "2i", 0.0072, 0.364, 0.4169], ["O", "2i", 0.1216, 0.9301, 0.1579], ["S", "2i", 0.0332, 0.1162, 0.6201], ["S", "2i", 0.0596, 0.3144, 0.2069], ["S", "2i", 0.321, 0.9099, 0.9392], ["S", "2i", 0.3667, 0.5848, 0.6368], ["Br", "2i", 0.3903, 0.3676, 0.8577], ["Br", "2i", 0.4245, 0.9541, 0.2999]], "relaxed_in": "r²SCAN+rVV10", "starting_structure": "a measured one from the Crystallography Open Database"}, "values": {"band_gap_eV": 2.72, "gap_type": "indirect, but nearly direct", "valence_top_at": "zone-boundary point k = (0, 0, 0.5)", "conduction_bottom_at": "zone-boundary point k = (0, 0.5, 0.5)", "least_direct_gap_eV": 2.75, "least_direct_gap_at": "near k = (0.17, 0.44, 0.08)", "band_gap_with_spin_orbit_eV": 2.72}, "ground_state": {"method": "r²SCAN+rVV10", "program": "dft", "energy_above_hull_meV_per_atom": 332, "band_gap_eV": 2.05, "magnetic_order": "none"}, "notes_on_the_results": {"notes": ["Spin–orbit coupling doesn't change the gap in r²SCAN on this structure, and so is taken not to change HSE06's.", "The remaining notes are on the crystal's structure and ground state.", "Its volume ends 8% smaller than in the measured structure from which it began. The calculation leaves out thermal and zero-point expansion."]}, "run_times": {"this_property": ["HSE06 single point with band energies (64 atoms, 9 k-points, bands at 9 k-points): 44 s on 32 vCPUs (Intel Xeon).", "r²SCAN single point, 2 runs (64 atoms): 11 s (12 k-points) and 22 s (50 k-points) on 16 vCPUs.", "r²SCAN single point with band energies, 3 runs (64 atoms, 12 k-points): from 28 s (bands at 30 k-points) to 43 s (bands at 59 k-points) on 16 vCPUs, summing to 1.8 min.", "r²SCAN+SOC single point with band energies (64 atoms, 12 k-points, with a search for the band edges over many further k-points): 29 s on 16 vCPUs (AMD EPYC).", "Together these used 68 vCPU-minutes.", "Of these, the runs added for a study of the band edges with spin–orbit coupling (methods run: r²SCAN, r²SCAN+SOC) used 45 vCPU-minutes.", "A calculation may also rest on runs that weren't added for it."]}}